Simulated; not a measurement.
{"formula": "YbCd6", "space_group": "I23", "property": "a calculation that gave no result", "of": "relaxed structure and ground state", "method": {"name": "vdW-DF-cx", "program": "VASP 6.6.1", "in_general": "The crystal is relaxed with density functional theory in VASP, a plane-wave PAW code, using vdW-DF-cx, a nonlocal van der Waals functional, with spin. DFT starts from a learned potential's guess (PET-MAD or PET-OMat) where that lies near the starting structure, and from the starting structure too where the guess goes far. A few collinear magnetic orders are tried wherever a moment survives, and the relaxation keeps the starting symmetry unless such an order lowers it. All this is at 0 K, for perfectly ordered crystals, without zero-point energy, spin–orbit coupling or a Hubbard U. VASP gives the energies, forces and stresses, and our own optimiser moves the atoms and the cell, with the stress corrected for the finite cutoff.", "caveats": ["In the real crystal, the Cd₄ tetrahedron at the centre of each cluster takes several orientations at random. Here they all have the same idealised one, with corners on the threefold axes."]}, "notes": ["Its times may leave out other runs that it had begun."], "structure": {"relaxed_in": null, "starting_structure": "one of 1971 from the Crystallography Open Database, in which we moved one misplaced Cd site", "before_relaxation": {"space_group": "I23", "cell": {"a": 15.638}, "sites": [["Yb", "24f", 0, 0.1879, 0.3014], ["Cd", "24f", 0, 0.2305, 0.0914], ["Cd", "8c", 0.43, 0.43, 0.43], ["Cd", "24f", 0.201, 0.114, 0.3434], ["Cd", "8c", 0.1645, 0.1645, 0.1645], ["Cd", "24f", 0, 0.4055, 0.3488], ["Cd", "12d", 0.4065, 0, 0], ["Cd", "8c", 0.8355, 0.8355, 0.8355], ["Cd", "24f", 0.799, 0.886, 0.6566], ["Cd", "12e", 0.1956, 0, 0.5]]}}, "notes_on_the_results": {"notes": ["It was stopped before it finished."]}, "run_times": {"this_calculation": ["The learned potential PET-MAD, first guess at the structure, which DFT may not use (84 atoms): 17 s on 4 vCPUs (AMD EPYC).", "VASP, vdW-DF-cx single point, 2 runs (84 atoms, 2×2×2 k-mesh, spin-polarised, light settings): 3.1 to 4.9 h each on 32 vCPUs (Intel Xeon).", "The learned potential PET-OMat, finite-difference Hessian to precondition DFT's relaxation, 2 runs (84 atoms): 15 to 19 s each on 4 vCPUs.", "VASP, vdW-DF-cx relaxation, unfinished, 2 runs (84 atoms): 5.0 h (3×3×3 k-mesh) and 10 h (2×2×2 k-mesh) on 32 vCPUs (AMD EPYC).", "Together these used 738 vCPU-hours."]}}